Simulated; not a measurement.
{"property": "energy of a planar fault", "host": "C", "host_structure": "diamond-cubic", "fault": "intrinsic stacking fault on (1 1 1)", "condition": "−3% of normal strain", "series": ["The intrinsic stacking fault on (1 1 1) in diamond-cubic C, by normal strain"], "definition": "The energy is the excess over the perfect crystal, for each unit of the fault's area. The strain lies along the normal, with the plane's lattice held. Every functional's energy is at r²SCAN's constant normal stress, and counts the work done against that, which is most of the strain's effect, so their agreement on it says little.", "method": "r²SCAN, with plane waves and PAW, in a periodic cell of 46 atoms with no vacuum, and one fault in its 46 Å. The stacking defines the structure, so none was searched for. The atoms and the cell relaxed along the normal, keeping the threefold symmetry. The plane waves faded out smoothly about a cutoff of 390 eV, with Gaussian smearing of 0.01 eV, and energies are taken to zero width. It was relaxed on 11×11×1 k-points, and its energy is on 18×18×1. The DFT code's search for lower electronic states ran on each final structure, and included magnetic ones. HSE06, PBEsol and LDA repeated it as single points on r²SCAN's structures, at 390, 390 and 390 eV. The structures were scaled by 0.998 for PBEsol and 0.992 for LDA, which brings the pure host to that functional's own volume. HSE06 took the coarser mesh, and its energies add r²SCAN's change from that to the finer one. TASK gave band edges alone. There is no spin–orbit coupling, and no vibration or temperature. Neighbours are listed out to 1.88 Å, or to 1.22 times the nearest one's distance if that is more.", "known_errors": "Against measured intrinsic, I2 and single Shockley faults in 20 semiconductors, the median error was 10% (6 mJ/m²) in r²SCAN, 11% in HSE06, 18% in PBEsol and 29% in LDA. r²SCAN missed by a factor of 1.7 to 4.6 in ZnO, where it was low, and in GaN, InN, BeO, ZnS and ZnSe, where it was high. Other stackings' energies weren't checked. Cells half as long again moved 14 faults' energies by 1.2 mJ/m² (0.5%) on average, and at most by 9 (2.5%). The effect of strain or of carriers hasn't been checked against measurements.", "fault_energy_mJ_per_m2": {"r2SCAN": 548, "HSE06": 562, "PBEsol": 498, "LDA": 521}, "agreement": "The methods agree on the sign. They span 64, or 12% of their mean size.", "band_edges": {"about": "These are one-electron levels of the repeated cell, with no exciton. Each shift is from the perfect crystal's edge, aligned by the atoms' potentials midway between faults, and a narrowing over the gap means that the bands overlap. r²SCAN looked for the edges at the crystal's valleys and along lines of the plane's zone, and the other functionals took its best k-points, which are in the cell's first two reciprocal vectors. A share is a level's within 4 Å of a fault's middle, where 17% of the atoms lie. A level that the fault binds weakly or repels depends on the faults' spacing. A shift away from the gap comes from the repetition, and a lone fault has none. Against 12 measured falls of an exciton's energy at stacking faults, HSE06's narrowing had a median error of 23% (0.03 eV). It was within 15% for six of seven faults in 4H-SiC and 78% too large for the (4,1) fault, and 31 to 52% too small in GaN, ZnO and GaAs. Other boundaries' levels weren't checked. Cells half as long again moved five narrowings by 0.02 eV (14%) on average, and more than doubled 3C-SiC's, which is polar.", "HSE06": {"perfect_gap_eV": 5.276, "narrowing_eV": -0.045, "last_filled_level": {"shift_eV": -0.02, "share_near_a_fault": 0.49, "k_in_the_plane": [0.0, 0.0]}, "first_empty_level": {"shift_eV": 0.025, "share_near_a_fault": 0.05, "k_in_the_plane": [0.365, 0.0]}}, "r2SCAN": {"perfect_gap_eV": 4.318, "narrowing_eV": -0.048, "last_filled_level": {"shift_eV": -0.023, "share_near_a_fault": 0.13, "k_in_the_plane": [0.0, 0.0]}, "first_empty_level": {"shift_eV": 0.026, "share_near_a_fault": 0.05, "k_in_the_plane": [0.365, 0.0]}}, "TASK": {"perfect_gap_eV": 4.274, "narrowing_eV": -0.053, "last_filled_level": {"shift_eV": -0.024, "share_near_a_fault": 0.13, "k_in_the_plane": [0.0, 0.0]}, "first_empty_level": {"shift_eV": 0.029, "share_near_a_fault": 0.04, "k_in_the_plane": [0.365, 0.0]}}, "agreement_on_the_narrowing": "The methods agree on the sign. They span 0.008, or 16% of their mean size."}, "at_the_fault_r2SCAN": {"energy_for_each_cell_of_the_plane_meV": 187.6, "area_of_that_cell_ang2": 5.49, "on_the_coarser_mesh_mJ_per_m2": 548, "expansion_along_the_normal_ang": 0.066, "layers_by_cubic_or_hexagonal_stacking": "ccccccccccchhcccccccccc", "nearest_inequivalent_atoms": [{"element": "C", "height_ang": -4.27, "stacking": "cubic", "neighbours_ang": "1 C at 1.499, 3 C at 1.535", "bader_charge_e": 0.0}, {"element": "C", "height_ang": -3.77, "stacking": "cubic", "neighbours_ang": "1 C at 1.498, 3 C at 1.535", "bader_charge_e": 0.0}, {"element": "C", "height_ang": -2.28, "stacking": "cubic", "neighbours_ang": "1 C at 1.498, 3 C at 1.537", "bader_charge_e": 0.01}, {"element": "C", "height_ang": -1.77, "stacking": "hexagonal", "neighbours_ang": "1 C at 1.522, 3 C at 1.537", "bader_charge_e": -0.01}, {"element": "C", "height_ang": -0.25, "stacking": "hexagonal", "neighbours_ang": "1 C at 1.522, 3 C at 1.539", "bader_charge_e": 0.0}]}, "perfect_crystal_r2SCAN": {"space_group": "Fd-3m (227)", "unstrained_cell_to_which_the_indices_refer": {"a_ang": 3.56, "b_ang": 3.56, "c_ang": 3.56, "alpha": 90.0, "beta": 90.0, "gamma": 90.0}, "bulk_modulus_at_fixed_shape_and_sites_GPa": 452, "unstrained_gap_eV": 4.36, "stress_xx_yy_zz_GPa_tension_positive": [-2.1, -2.1, -40.8], "atoms": [{"element": "C", "neighbours_ang": "1 C at 1.500, 3 C at 1.535", "bader_charge_e": 0.0}]}, "structure_r2SCAN": {"space_group": "P-3m1 (164)", "cell_ang": [[2.517, 0.0, 0.0], [1.259, 2.18, 0.0], [0.0, 0.0, 45.919]], "atoms_ang": ["C 0.000 0.000 -0.032", "C 0.000 0.000 1.468", "C 2.517 1.453 1.962", "C 2.517 1.453 3.462", "C 1.259 0.727 3.956", "C 1.259 0.727 5.455", "C 0.000 0.000 5.949", "C 0.000 0.000 7.449", "C 2.517 1.453 7.943", "C 2.517 1.453 9.442", "C 1.259 0.727 9.936", "C 1.259 0.727 11.436", "C 0.000 0.000 11.930", "C 0.000 0.000 13.430", "C 2.517 1.453 13.924", "C 2.517 1.453 15.423", "C 1.259 0.727 15.917", "C 1.259 0.727 17.417", "C 0.000 0.000 17.911", "C 0.000 0.000 19.410", "C 2.517 1.453 19.904", "C 2.517 1.453 21.402", "C 1.259 0.727 21.903", "C 1.259 0.727 23.425", "C 2.517 1.453 23.931", "C 2.517 1.453 25.453", "C 1.259 0.727 25.953", "C 1.259 0.727 27.451", "C 0.000 0.000 27.945", "C 0.000 0.000 29.445", "C 2.517 1.453 29.939", "C 2.517 1.453 31.438", "C 1.259 0.727 31.932", "C 1.259 0.727 33.432", "C 0.000 0.000 33.926", "C 0.000 0.000 35.425", "C 2.517 1.453 35.919", "C 2.517 1.453 37.419", "C 1.259 0.727 37.913", "C 1.259 0.727 39.412", "C 0.000 0.000 39.906", "C 0.000 0.000 41.406", "C 2.517 1.453 41.900", "C 2.517 1.453 43.400", "C 1.259 0.727 43.894", "C 1.259 0.727 45.393"]}, "run_times": ["r²SCAN relaxation of the perfect crystal, in the DFT code (2 atoms): 6 s on 8 vCPUs (AMD EPYC).", "r²SCAN relaxation of a fault, with single points of it and of the perfect crystal, in the DFT code (46 atoms): 72 s on 16 vCPUs (AMD EPYC).", "HSE06 single points on r²SCAN's structures, in the DFT code (46 atoms): 442 s on 16 vCPUs (Intel Xeon 6975P-C).", "PBEsol search for the perfect crystal's volume, in the DFT code (2 atoms): 3 s on 8 vCPUs (AMD EPYC).", "PBEsol single points on r²SCAN's structures, in the DFT code (46 atoms): 70 s on 16 vCPUs (Intel Xeon).", "LDA search for the perfect crystal's volume, in the DFT code (2 atoms): 3 s on 8 vCPUs (AMD EPYC).", "LDA single points on r²SCAN's structures, in the DFT code (46 atoms): 32 s on 16 vCPUs (AMD EPYC).", "TASK single points on r²SCAN's structures, in the DFT code (46 atoms): 128 s on 16 vCPUs (Intel Xeon)."]}